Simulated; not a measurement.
{"formula": "TlMnSbS3", "space_group": "P2_1/m", "property": "band gap", "method": {"name": "HSE06, without phonons or spin–orbit coupling, but for the values that name the coupling", "program": "dft", "known_error": "In our tests on 44 magnetic insulators of 3d metals, HSE06 missed the measured gap, mostly an edge of absorption, by 0.7 eV on average, and was usually too wide."}, "notes": ["HSE06's band edges were sought on its k-mesh, at points where the ground state's bands lie at or near their edges, and where its own levels pointed to a narrower gap. So a place that symmetry doesn't fix is usually taken from those bands, and is only rough.", "That is with the moments along c, and is only an estimate, since a magnet's band edges may be other states in the two methods.", "Coordinates of k are in the reciprocal axes of the conventional cell.", "The remaining notes are on the crystal's structure and ground state.", "r²SCAN+rVV10 can choose the wrong magnetic order, or give one to a crystal that really has none."], "caution": "The crystal's structure or ground state is in some doubt; see the notes after the results.", "structure": {"cell": {"a": 8.796, "b": 3.941, "c": 9.167, "beta": 91.9}, "sites": [["Tl", "2e", 0.1073, 0.25, 0.1581], ["Mn", "2e", 0.1036, 0.25, 0.565], ["Sb", "2e", 0.5933, 0.25, 0.1723], ["S", "2e", 0.2029, 0.25, 0.8107], ["S", "2e", 0.6277, 0.25, 0.9081], ["S", "2e", 0.832, 0.25, 0.5668]], "relaxed_in": "r²SCAN+rVV10", "starting_structure": "a calculated one from the Alexandria database"}, "values": {"band_gap_eV": 1.94, "gap_type": "indirect, but nearly direct", "valence_top_at": "zone-boundary point k = (0.5, 0, −0.5)", "conduction_bottom_at": "near k = (0.13, 0, −0.24)", "least_direct_gap_eV": 1.96, "least_direct_gap_at": "near k = (0.18, 0, −0.42)", "band_gap_with_spin_orbit_eV": 1.85}, "ground_state": {"method": "r²SCAN+rVV10", "program": "dft", "energy_above_hull_meV_per_atom": 52, "band_gap_eV": 1.31, "band_gap_with_spin_orbit_eV": 1.22, "magnetic_order": "antiferromagnetic"}, "notes_on_the_results": {"notes": ["The gap with spin–orbit coupling is HSE06's, less the 0.09 eV that the coupling takes from the gap in r²SCAN+rVV10 on this structure.", "The remaining notes are on the crystal's structure and ground state.", "The crystal's relaxation moved far from the starting structure."]}, "run_times": {"this_property": ["HSE06 single point with band energies (12 atoms, 30 k-points, bands at 8 k-points, spin-polarised): 62 s on 16 vCPUs (Intel Xeon)."]}}